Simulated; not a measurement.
{"formula": "KFeCl2F", "space_group": "P4/mmm", "property": "electric field gradients and quadrupole couplings", "method": {"name": "r²SCAN+U (U = 2.5 eV on Fe)", "program": "dft", "known_error": "In our tests on 74 crystals, none a known magnet or with a U, 83 quadrupole couplings lay typically 10% from the measured ones, but small ones can be far off, and in four salts with nearly degenerate d orbitals Fe's Mössbauer splittings were mostly 1.6 to 3 times too large."}, "notes": ["The gradients are for atoms at rest. Vzz is the tensor's principal value of largest size. A coupling is the size of eQVzz/h, for the isotope's tabulated quadrupole moment Q (Stone, IAEA, INDC(NDS)-0833, 2021).", "The gradients are those of the magnetic state, whose order, uneven filling of the orbitals or slight distortion can give a site a gradient or an asymmetry that the structure's symmetry forbids. Where it makes a site's atoms differ, the largest is given. An NQR line leaves out the hyperfine field of that order, which would split it.", "The remaining notes are on the crystal's structure and ground state.", "In our tests on five chlorides and bromides, the gap in r²SCAN with a U was up to 1.5 eV too narrow. We have tested no fluoride, whose gap may be several eV too narrow.", "r²SCAN+U can choose the wrong magnetic order, or give one to a crystal that really has none."], "caution": "The crystal's structure or ground state is in some doubt; see the notes after the results.", "structure": {"cell": {"a": 5.097, "c": 3.967}, "sites": [["K", "1a", 0, 0, 0], ["Fe", "1d", 0.5, 0.5, 0.5], ["Cl", "2e", 0, 0.5, 0.5], ["F", "1c", 0.5, 0.5, 0]], "relaxed_in": "r²SCAN+U (U = 2.5 eV on Fe)", "starting_structure": "a calculated one from the Alexandria database"}, "values": {"sites": {"K": {"Vzz_1e21_V_per_m2": 0.17, "asymmetry": 0.0, "isotope": "39K", "quadrupole_coupling_size_MHz": 0.248, "highest_NQR_line_MHz": 0.124}, "Fe": {"Vzz_1e21_V_per_m2": 14.2, "asymmetry": 0.0}, "Cl": {"Vzz_1e21_V_per_m2": 9.41, "asymmetry": 0.09, "Vzz_axis": "at right angles to c (towards a neighbouring Fe)", "isotope": "35Cl", "quadrupole_coupling_size_MHz": 18.6, "highest_NQR_line_MHz": 9.31}, "F": {"Vzz_1e21_V_per_m2": 10.4, "asymmetry": 0.0}}}, "ground_state": {"method": "r²SCAN+U", "program": "dft", "energy_above_hull_meV_per_atom": 0, "magnetic_order": "antiferromagnetic"}, "notes_on_the_results": {"notes": ["Among the atoms of Cl, Vzz lies along 2 different directions.", "By Löwdin's projections, Cl's p orbital along the axis of Vzz holds 1.82 electrons, and the two across it 1.95 each on average. These counts move charge from anions to cations, so they compare only between sites with like neighbours, and to about 0.03 electron. In our tests an imbalance of under 0.2 electron followed the gradient poorly.", "The remaining notes are on the crystal's structure and ground state.", "The electrons with a U may settle in several states, and this is the lowest that a search found in this cell."]}, "run_times": {"this_property": ["r²SCAN+U single point with electric field gradients (10 atoms, 192 k-points, spin-polarised): 22 s on 4 vCPUs (Intel Xeon).", "r²SCAN+U single point (10 atoms, 192 k-points, spin-polarised): 31 s on 4 vCPUs (Intel Xeon).", "Together these used 3.5 vCPU-minutes."]}}